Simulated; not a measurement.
{"material": "amorphous Al₀.₉Ge₀.₁O₁.₅₅ on SiGe₃", "family": "amorphous insulators on silicon, germanium and other cubic channels", "design": {"channel": "SiGe3", "host": "Al", "guest": "Ge", "share": 0.1, "nitrogen": 0}, "what": "one periodic stack of amorphous Al₀.₉Ge₀.₁O₁.₅₅ and SiGe₃(001), with two interfaces", "formula": "Al52Ge70O106Si24", "method": "A stack is periodic, with two abrupt interfaces on SiGe₃(001), and has no native oxide, interlayer, hydrogen or fixed charge. The insulator has just enough extra anions to take the electrons of the faces' cut bonds. The channel is an unstrained, ordered cell of eight atoms, and not a random alloy. The insulator was melted and quenched between the faces by the learned potential PET-MAD, with every mass set to 25 u, under restraints that keep the channel whole, its back bonds free of anions, the anions apart and the film unpolarised. Then r²SCAN relaxed it for up to about eight steps at one k-point, with the channel's inner planes held, and lined up the two sides by the potentials at their atoms. The insulator's edges are medians over 6 cells of the glass alone, which PET-MAD quenched and r²SCAN relaxed. They are from PBE0 with 1/ε∞ of exact exchange, in one snapshot of PET-MAD's zero-point and 300 K vibrations. The channel's edges are HSE06's at r²SCAN's lattice, with the valence edge raised as spin–orbit coupling raises r²SCAN's. The code is our DFT code, but for the channel's lattice and spin–orbit shift and the glass's ε∞, which are VASP's.", "check_against_measurements": {"summary": "This method failed its check, against internal photoemission from one group on 12 channels and photoemission from seven groups on silicon. Between channels, a change in the insulator's conduction edge over the channel's valence edge was 0.68 eV off (root mean square), where 0.5 was allowed and predicting no change gives 0.70. A change of insulator was 0.69 eV off for electrons, against 0.64, and 0.87 for holes, against 0.92. Without silica, both were about twice as far off as predicting no change. Against internal photoemission, the conduction edges of insulators other than silica lay 0.5 eV too low on silicon, on average, and 0.5 eV too high on germanium. Barriers for holes were 0.7 eV too high on average, and Al₂O₃'s and HfO₂'s on silicon 0.9 to 2.3 eV too high. Nine of the alloy channels weren't compared, SiGe among them. The channel's gap, which the barrier for electrons subtracts, is unchecked, as are the density, the permittivity and the bonds.", "properties": {}}, "caveats": ["The potential feels no long-range field, and it sets where the ions near the interface end up, and so the interface's dipole. Melting eight pairs again in r²SCAN moved their mean barriers by up to 0.7 eV, and the standard errors leave that out.", "A stack has a gap if r²SCAN gives it over 0.3 eV at its one k-point. The others are averaged in, and the mean is unsound if they are the majority.", "By our own rule, a cell is partly crystallised if its cations' strongest Bragg peak is over half a perfect crystal's. Glassy ones have 0.15 to 0.4 of it, and some lie between.", "The hybrid's gaps of these glasses can miss those of real films by about 2 eV either way. Silica's is 9.9 eV against a measured 8.9 (Afanas'ev and Stesmans, 2000)."], "this_stack": {"electron_barrier_ev": 2.467, "hole_barrier_ev": 3.726, "r2scan_gap_at_one_k_point_ev": 0.173}, "mean_of_all_stacks": {"electron_barrier_ev": 2.319, "hole_barrier_ev": 3.873, "percent_with_a_gap": 70.0}, "partly_crystallised": false, "strongest_bragg_peak_of_the_cations": 0.301, "mean_atom_of_the_channel_faces": {"bonds_to_insulator_anions": 2.062, "bonds_to_insulator_cations": 0.125, "bonds_along_the_face": 0.0, "share_with_under_four_bonds": 0.062}, "largest_force_left_ev_angstrom": 0.63, "quench_ps": 13.8, "structure_from_learned_potential": {"lattice_angstrom": [[11.229, 0.0, 0.0], [0.0, 11.229, 0.0], [0.0, 0.0, 31.51]], "sites_fractional": [["Ge", 0.9804, 0.9897, 0.4415], ["Ge", 0.2497, 0.2605, 0.4407], ["Ge", 0.02, 0.5273, 0.4379], ["Ge", 0.2268, 0.7379, 0.4465], ["Ge", 0.5247, 0.0118, 0.434], ["Ge", 0.7307, 0.2332, 0.4476], ["Ge", 0.5218, 0.5298, 0.4498], ["Ge", 0.7347, 0.7607, 0.4486], ["Ge", 0.3672, 0.1221, 0.3985], ["Ge", 0.3753, 0.6259, 0.4034], ["Ge", 0.8706, 0.132, 0.3992], ["Ge", 0.8656, 0.6366, 0.4015], ["Si", 0.1301, 0.3846, 0.396], ["Si", 0.1251, 0.8797, 0.3999], ["Si", 0.6249, 0.3825, 0.4044], ["Si", 0.6352, 0.874, 0.3944], ["Si", 0.2482, 0.9965, 0.3559], ["Si", 0.2548, 0.5046, 0.3558], ["Si", 0.7541, 0.0027, 0.3547], ["Si", 0.7502, 0.4995, 0.3588], ["Ge", 0.0017, 0.2554, 0.3566], ["Ge", 0.9995, 0.7531, 0.3569], ["Ge", 0.5006, 0.2547, 0.3586], ["Ge", 0.4988, 0.751, 0.3568], ["Ge", 0.1264, 0.1236, 0.3118], ["Ge", 0.3736, 0.3764, 0.3118], ["Ge", 0.1264, 0.6236, 0.3118], ["Ge", 0.3736, 0.8764, 0.3118], ["Ge", 0.6264, 0.1236, 0.3118], ["Ge", 0.8736, 0.3764, 0.3118], ["Ge", 0.6264, 0.6236, 0.3118], ["Ge", 0.8736, 0.8764, 0.3118], ["Ge", 0.0014, 0.9986, 0.2663], ["Ge", 0.2486, 0.2514, 0.2663], ["Ge", 0.0014, 0.4986, 0.2663], ["Ge", 0.2486, 0.7514, 0.2663], ["Ge", 0.5014, 0.9986, 0.2663], ["Ge", 0.7486, 0.2514, 0.2663], ["Ge", 0.5014, 0.4986, 0.2663], ["Ge", 0.7486, 0.7514, 0.2663], ["Ge", 0.3736, 0.1236, 0.2217], ["Ge", 0.3736, 0.6236, 0.2217], ["Ge", 0.8736, 0.1236, 0.2217], ["Ge", 0.8736, 0.6236, 0.2217], ["Si", 0.1264, 0.3764, 0.2217], ["Si", 0.1264, 0.8764, 0.2217], ["Si", 0.6264, 0.3764, 0.2217], ["Si", 0.6264, 0.8764, 0.2217], ["Si", 0.2486, 0.9986, 0.1782], ["Si", 0.2486, 0.4986, 0.1782], ["Si", 0.7486, 0.9986, 0.1782], ["Si", 0.7486, 0.4986, 0.1782], ["Ge", 0.0014, 0.2514, 0.1782], ["Ge", 0.0014, 0.7514, 0.1782], ["Ge", 0.5014, 0.2514, 0.1782], ["Ge", 0.5014, 0.7514, 0.1782], ["Ge", 0.1264, 0.1236, 0.1336], ["Ge", 0.3736, 0.3764, 0.1336], ["Ge", 0.1264, 0.6236, 0.1336], ["Ge", 0.3736, 0.8764, 0.1336], ["Ge", 0.6264, 0.1236, 0.1336], ["Ge", 0.8736, 0.3764, 0.1336], ["Ge", 0.6264, 0.6236, 0.1336], ["Ge", 0.8736, 0.8764, 0.1336], ["Ge", 0.0057, 0.9973, 0.0851], ["Ge", 0.2512, 0.2451, 0.0852], ["Ge", 0.997, 0.499, 0.0875], ["Ge", 0.2507, 0.7531, 0.0878], ["Ge", 0.4984, 0.9976, 0.0883], ["Ge", 0.7601, 0.2505, 0.0864], ["Ge", 0.5108, 0.4907, 0.0868], ["Ge", 0.7504, 0.7516, 0.0872], ["Ge", 0.3796, 0.1134, 0.039], ["Ge", 0.3729, 0.6141, 0.0474], ["Ge", 0.8917, 0.1348, 0.039], ["Ge", 0.8745, 0.6281, 0.0403], ["Si", 0.1155, 0.3683, 0.0448], ["Si", 0.1428, 0.8817, 0.0406], ["Si", 0.6511, 0.3828, 0.0398], ["Si", 0.6248, 0.8785, 0.0448], ["Si", 0.3081, 0.0217, 0.9726], ["Si", 0.229, 0.5049, 0.0072], ["Si", 0.7387, 0.0192, 0.0056], ["Si", 0.7396, 0.5372, 0.9884], ["Ge", 0.9657, 0.3168, 0.9885], ["Ge", 0.0375, 0.7287, 1.0], ["Ge", 0.5421, 0.2297, 0.0013], ["Ge", 0.5133, 0.724, 0.0029], ["Ge", 0.0747, 0.6602, 0.905], ["O", 0.4435, 0.2033, 0.6061], ["Al", 0.021, 0.8076, 0.7277], ["Al", 0.3995, 0.6063, 0.7758], ["Al", 0.3399, 0.1707, 0.565], ["O", 0.1369, 0.6055, 0.9898], ["O", 0.0111, 0.3162, 0.5456], ["O", 0.2579, 0.8093, 0.6567], ["O", 0.5982, 0.3864, 0.6168], ["Al", 0.1484, 0.2596, 0.535], ["O", 0.9776, 0.6993, 0.767], ["O", 0.3199, 0.9124, 0.8849], ["Al", 0.8366, 0.9896, 0.7763], ["Al", 0.5, 0.0467, 0.5201], ["O", 0.8402, 0.9515, 0.5616], ["O", 0.2792, 0.8799, 0.9702], ["O", 0.0394, 0.5004, 0.7928], ["O", 0.7766, 0.1415, 0.6916], ["O", 0.8082, 0.7338, 0.5854], ["Al", 0.3221, 0.7942, 0.9241], ["O", 0.3717, 0.3506, 0.4555], ["O", 0.3085, 0.6801, 0.7351], ["Al", 0.9273, 0.8608, 0.8573], ["O", 0.5122, 0.3126, 0.9563], ["Ge", 0.8917, 0.3698, 0.5188], ["Al", 0.0314, 0.366, 0.8824], ["O", 0.2242, 0.6813, 0.908], ["O", 0.1731, 0.453, 0.7316], ["Al", 0.7896, 0.5808, 0.5854], ["Al", 0.9411, 0.4581, 0.6588], ["Al", 0.3875, 0.3719, 0.9338], ["O", 0.8256, 0.5778, 0.8386], ["O", 0.7968, 0.8989, 0.8208], ["O", 0.379, 0.936, 0.7293], ["O", 0.4273, 0.5099, 0.5883], ["O", 0.7208, 0.1698, 0.609], ["O", 0.0019, 0.8096, 0.6329], ["Al", 0.2047, 0.9865, 0.8494], ["O", 0.9161, 0.1037, 0.8038], ["Ge", 0.5855, 0.2472, 0.8369], ["Al", 0.3012, 0.8298, 0.759], ["Ge", 0.4117, 0.833, 0.8364], ["Al", 0.5923, 0.2398, 0.585], ["O", 0.3813, 0.9948, 0.5561], ["Al", 0.431, 0.0528, 0.8827], ["O", 0.6059, 0.9277, 0.682], ["O", 0.7017, 0.0344, 0.7503], ["O", 0.439, 0.7597, 0.7869], ["Al", 0.6706, 0.9794, 0.8474], ["Al", 0.1165, 0.7288, 0.5361], ["Al", 0.5488, 0.4885, 0.5541], ["O", 0.8288, 0.7738, 0.8954], ["O", 0.9304, 0.4468, 0.4724], ["O", 0.5193, 0.5582, 0.8162], ["O", 0.6161, 0.8767, 0.5893], ["Al", 0.1386, 0.8659, 0.625], ["Al", 0.3108, 0.6136, 0.5915], ["Al", 0.8009, 0.4155, 0.7432], ["O", 0.2453, 0.7928, 0.5009], ["O", 0.5212, 0.1792, 0.879], ["O", 0.7929, 0.9527, 0.6394], ["Al", 0.4212, 0.3325, 0.7769], ["O", 0.4244, 0.3488, 0.8355], ["Al", 0.8798, 0.859, 0.607], ["O", 0.0111, 0.5205, 0.8931], ["O", 0.9183, 0.4824, 0.7158], ["Al", 0.8907, 0.8892, 0.5117], ["O", 0.5103, 0.9567, 0.839], ["Al", 0.4555, 0.4776, 0.643], ["O", 0.152, 0.0024, 0.6506], ["Ge", 0.3174, 0.8572, 0.5495], ["O", 0.8062, 0.927, 0.9748], ["Al", 0.1704, 0.1941, 0.9263], ["O", 0.3939, 0.7431, 0.5732], ["Al", 0.7632, 0.9835, 0.6948], ["Al", 0.391, 0.2053, 0.6609], ["Al", 0.4887, 0.0169, 0.7024], ["O", 0.2911, 0.5367, 0.8106], ["O", 0.1867, 0.1527, 0.577], ["O", 0.4278, 0.7161, 0.8731], ["O", 0.6128, 0.0902, 0.5528], ["O", 0.6251, 0.6439, 0.4602], ["O", 0.4723, 0.5008, 0.5024], ["O", 0.1908, 0.1049, 0.9698], ["O", 0.1626, 0.8821, 0.7306], ["O", 0.2732, 0.2911, 0.7832], ["O", 0.1241, 0.1123, 0.8815], ["Al", 0.2387, 0.6738, 0.685], ["O", 0.8078, 0.5359, 0.9435], ["Al", 0.8399, 0.1923, 0.6442], ["O", 0.1242, 0.6253, 0.4649], ["O", 0.5524, 0.2451, 0.7792], ["O", 0.8673, 0.8764, 0.451], ["O", 0.2711, 0.8777, 0.8116], ["O", 0.3173, 0.1033, 0.843], ["O", 0.0892, 0.4364, 0.6513], ["O", 0.3763, 0.0433, 0.6633], ["Al", 0.2117, 0.3833, 0.6798], ["O", 0.447, 0.4677, 0.748], ["O", 0.7922, 0.2628, 0.4976], ["O", 0.6491, 0.117, 0.9847], ["O", 0.8914, 0.9128, 0.728], ["Al", 0.2837, 0.2572, 0.8458], ["O", 0.5758, 0.5418, 0.6748], ["O", 0.0546, 0.2985, 0.9348], ["O", 0.2927, 0.2757, 0.9047], ["O", 0.6403, 0.6127, 0.5635], ["O", 0.4068, 0.059, 0.9386], ["O", 0.992, 0.0092, 0.4955], ["O", 0.6548, 0.9471, 0.9002], ["O", 0.0536, 0.9473, 0.8373], ["O", 0.6218, 0.1205, 0.4593], ["O", 0.7003, 0.5212, 0.7664], ["Ge", 0.5548, 0.8172, 0.6401], ["O", 0.0845, 0.6716, 0.6997], ["Al", 0.4049, 0.505, 0.8489], ["O", 0.6173, 0.6162, 0.9777], ["O", 0.0077, 0.7494, 0.9448], ["Al", 0.8249, 0.2313, 0.8192], ["Al", 0.6786, 0.7648, 0.5546], ["Al", 0.7979, 0.6193, 0.895], ["Al", 0.673, 0.525, 0.827], ["Al", 0.1253, 0.1453, 0.6301], ["O", 0.2906, 0.3262, 0.5442], ["O", 0.9766, 0.1541, 0.628], ["Al", 0.0452, 0.5583, 0.7378], ["O", 0.0203, 0.7232, 0.8548], ["O", 0.7977, 0.2783, 0.767], ["O", 0.9766, 0.7651, 0.5231], ["O", 0.9296, 0.2594, 0.8603], ["O", 0.8133, 0.5483, 0.6389], ["O", 0.7032, 0.1327, 0.8328], ["O", 0.1779, 0.6164, 0.5652], ["Al", 0.6707, 0.1948, 0.7325], ["O", 0.6914, 0.3646, 0.8389], ["O", 0.4126, 0.1723, 0.513], ["O", 0.1566, 0.2128, 0.4812], ["O", 0.2215, 0.2273, 0.6647], ["O", 0.5243, 0.1698, 0.7025], ["Al", 0.2612, 0.9507, 0.6875], ["O", 0.4315, 0.5003, 0.9036], ["O", 0.3786, 0.3664, 0.6714], ["Al", 0.5192, 0.6339, 0.9107], ["O", 0.2918, 0.4322, 0.9706], ["Al", 0.7158, 0.0199, 0.5885], ["O", 0.896, 0.993, 0.8906], ["Al", 0.5881, 0.4889, 0.727], ["Al", 0.9824, 0.0901, 0.8572], ["Al", 0.9635, 0.6216, 0.816], ["O", 0.4578, 0.7375, 0.9488], ["Al", 0.7031, 0.4317, 0.6541], ["O", 0.838, 0.3442, 0.6512], ["Al", 0.7899, 0.9117, 0.921], ["O", 0.1709, 0.8594, 0.5703], ["O", 0.5575, 0.3353, 0.5404], ["Al", 0.1811, 0.4237, 0.792], ["O", 0.4853, 0.9373, 0.4811], ["O", 0.7323, 0.8092, 0.5044], ["Al", 0.4171, 0.3347, 0.5096], ["O", 0.3129, 0.5793, 0.6488], ["O", 0.1535, 0.3547, 0.8454], ["O", 0.8167, 0.4642, 0.5521], ["O", 0.6471, 0.5975, 0.8826], ["O", 0.6784, 0.3678, 0.7083]]}, "structure_after_r2scan": {"lattice_angstrom": [[11.229, 0.0, 0.0], [0.0, 11.229, 0.0], [0.0, 0.0, 31.51]], "sites_fractional": [["Ge", 0.9759, 0.9855, 0.4457], ["Ge", 0.2421, 0.2552, 0.4417], ["Ge", 0.0154, 0.5247, 0.4407], ["Ge", 0.2226, 0.7348, 0.4477], ["Ge", 0.5202, 0.0093, 0.4358], ["Ge", 0.7252, 0.2304, 0.4484], ["Ge", 0.5175, 0.5233, 0.4542], ["Ge", 0.7276, 0.7581, 0.4512], ["Ge", 0.3645, 0.1203, 0.3988], ["Ge", 0.3743, 0.6223, 0.4058], ["Ge", 0.8709, 0.1296, 0.4014], ["Ge", 0.8627, 0.635, 0.4026], ["Si", 0.1258, 0.3836, 0.3971], ["Si", 0.1206, 0.878, 0.4018], ["Si", 0.6204, 0.3805, 0.4057], ["Si", 0.6318, 0.8723, 0.3955], ["Si", 0.2457, 0.994, 0.3566], ["Si", 0.253, 0.5028, 0.3572], ["Si", 0.7538, 0.0012, 0.3563], ["Si", 0.7473, 0.4977, 0.3597], ["Ge", 0.9997, 0.2535, 0.3572], ["Ge", 0.9975, 0.7511, 0.358], ["Ge", 0.4993, 0.2531, 0.3592], ["Ge", 0.4968, 0.7483, 0.3578], ["Ge", 0.1264, 0.1236, 0.3118], ["Ge", 0.3736, 0.3764, 0.3118], ["Ge", 0.1264, 0.6236, 0.3118], ["Ge", 0.3736, 0.8764, 0.3118], ["Ge", 0.6264, 0.1236, 0.3118], ["Ge", 0.8736, 0.3764, 0.3118], ["Ge", 0.6264, 0.6236, 0.3118], ["Ge", 0.8736, 0.8764, 0.3118], ["Ge", 0.0014, 0.9986, 0.2663], ["Ge", 0.2486, 0.2514, 0.2663], ["Ge", 0.0014, 0.4986, 0.2663], ["Ge", 0.2486, 0.7514, 0.2663], ["Ge", 0.5014, 0.9986, 0.2663], ["Ge", 0.7486, 0.2514, 0.2663], ["Ge", 0.5014, 0.4986, 0.2663], ["Ge", 0.7486, 0.7514, 0.2663], ["Ge", 0.3736, 0.1236, 0.2217], ["Ge", 0.3736, 0.6236, 0.2217], ["Ge", 0.8736, 0.1236, 0.2217], ["Ge", 0.8736, 0.6236, 0.2217], ["Si", 0.1264, 0.3764, 0.2217], ["Si", 0.1264, 0.8764, 0.2217], ["Si", 0.6264, 0.3764, 0.2217], ["Si", 0.6264, 0.8764, 0.2217], ["Si", 0.2486, 0.9986, 0.1782], ["Si", 0.2486, 0.4986, 0.1782], ["Si", 0.7486, 0.9986, 0.1782], ["Si", 0.7486, 0.4986, 0.1782], ["Ge", 0.0014, 0.2514, 0.1782], ["Ge", 0.0014, 0.7514, 0.1782], ["Ge", 0.5014, 0.2514, 0.1782], ["Ge", 0.5014, 0.7514, 0.1782], ["Ge", 0.1264, 0.1236, 0.1336], ["Ge", 0.3736, 0.3764, 0.1336], ["Ge", 0.1264, 0.6236, 0.1336], ["Ge", 0.3736, 0.8764, 0.1336], ["Ge", 0.6264, 0.1236, 0.1336], ["Ge", 0.8736, 0.3764, 0.1336], ["Ge", 0.6264, 0.6236, 0.1336], ["Ge", 0.8736, 0.8764, 0.1336], ["Ge", 0.0147, 0.9959, 0.082], ["Ge", 0.2486, 0.2488, 0.0875], ["Ge", 0.9941, 0.4989, 0.0881], ["Ge", 0.2538, 0.7469, 0.0887], ["Ge", 0.4977, 0.9976, 0.0892], ["Ge", 0.7614, 0.2494, 0.0866], ["Ge", 0.5113, 0.4892, 0.0879], ["Ge", 0.7471, 0.7525, 0.0878], ["Ge", 0.3817, 0.1259, 0.0429], ["Ge", 0.3667, 0.6027, 0.0477], ["Ge", 0.8908, 0.1318, 0.0383], ["Ge", 0.8637, 0.6236, 0.041], ["Si", 0.1048, 0.3594, 0.0464], ["Si", 0.1493, 0.861, 0.0351], ["Si", 0.6472, 0.3805, 0.0402], ["Si", 0.6183, 0.8757, 0.0448], ["Si", 0.2967, 0.0301, 0.9832], ["Si", 0.2178, 0.493, 0.0092], ["Si", 0.7343, 0.0151, 0.0074], ["Si", 0.7246, 0.534, 0.9906], ["Ge", 0.9504, 0.3164, 0.9914], ["Ge", 0.0262, 0.7143, 0.0007], ["Ge", 0.5412, 0.2296, 0.003], ["Ge", 0.4983, 0.7213, 0.0043], ["Ge", 0.0541, 0.6444, 0.9051], ["O", 0.4285, 0.1947, 0.6083], ["Al", 0.997, 0.792, 0.7293], ["Al", 0.3779, 0.5886, 0.777], ["Al", 0.3249, 0.164, 0.5666], ["O", 0.1281, 0.5937, 0.9905], ["O", 0.9993, 0.305, 0.5469], ["O", 0.2356, 0.7994, 0.66], ["O", 0.597, 0.3786, 0.6119], ["Al", 0.1352, 0.2482, 0.5352], ["O", 0.955, 0.6842, 0.7689], ["O", 0.2849, 0.9037, 0.8932], ["Al", 0.8125, 0.9728, 0.7781], ["Al", 0.4816, 0.0348, 0.5227], ["O", 0.8278, 0.9424, 0.5647], ["O", 0.248, 0.892, 0.9957], ["O", 0.0201, 0.4851, 0.7953], ["O", 0.7563, 0.1267, 0.6942], ["O", 0.7947, 0.7229, 0.5872], ["Al", 0.3093, 0.7652, 0.9157], ["O", 0.3608, 0.3467, 0.4578], ["O", 0.2829, 0.665, 0.7378], ["Al", 0.9088, 0.8462, 0.8582], ["O", 0.4995, 0.3016, 0.9568], ["Ge", 0.8827, 0.3659, 0.5206], ["Al", 0.0099, 0.352, 0.8837], ["O", 0.2053, 0.656, 0.9071], ["O", 0.1521, 0.4358, 0.7342], ["Al", 0.7744, 0.5708, 0.5887], ["Al", 0.9202, 0.4458, 0.6615], ["Al", 0.3717, 0.3574, 0.9353], ["O", 0.8042, 0.5634, 0.8399], ["O", 0.7749, 0.883, 0.8231], ["O", 0.3549, 0.9245, 0.7317], ["O", 0.4117, 0.4982, 0.592], ["O", 0.7023, 0.1549, 0.612], ["O", 0.9829, 0.7979, 0.637], ["Al", 0.1863, 0.9693, 0.8534], ["O", 0.8938, 0.0857, 0.8057], ["Ge", 0.5633, 0.2298, 0.8404], ["Al", 0.2768, 0.8162, 0.7605], ["Ge", 0.4075, 0.8154, 0.8331], ["Al", 0.5794, 0.2258, 0.5856], ["O", 0.3656, 0.9838, 0.5591], ["Al", 0.4063, 0.0358, 0.8886], ["O", 0.5812, 0.9151, 0.6829], ["O", 0.678, 0.0182, 0.7523], ["O", 0.4278, 0.7423, 0.7849], ["Al", 0.6544, 0.9653, 0.8525], ["Al", 0.1031, 0.7121, 0.5328], ["Al", 0.5404, 0.4681, 0.5611], ["O", 0.8147, 0.7584, 0.8976], ["O", 0.9242, 0.4469, 0.4754], ["O", 0.4983, 0.5443, 0.8184], ["O", 0.6008, 0.8638, 0.5901], ["Al", 0.1187, 0.8537, 0.6265], ["Al", 0.2944, 0.6018, 0.5912], ["Al", 0.7798, 0.3979, 0.745], ["O", 0.2353, 0.7882, 0.5025], ["O", 0.5009, 0.1585, 0.8829], ["O", 0.7726, 0.9382, 0.6418], ["Al", 0.4012, 0.3114, 0.7784], ["O", 0.4057, 0.329, 0.8377], ["Al", 0.8631, 0.8475, 0.6098], ["O", 0.9867, 0.5069, 0.8936], ["O", 0.898, 0.4662, 0.7188], ["Al", 0.8799, 0.8831, 0.5145], ["O", 0.4935, 0.9409, 0.8437], ["Al", 0.4221, 0.4771, 0.6476], ["O", 0.1309, 0.9912, 0.6516], ["Ge", 0.2992, 0.8475, 0.5522], ["O", 0.8022, 0.9229, 0.9765], ["Al", 0.1497, 0.184, 0.9286], ["O", 0.377, 0.7339, 0.5763], ["Al", 0.7399, 0.9685, 0.6966], ["Al", 0.3701, 0.1947, 0.6623], ["Al", 0.4653, 0.0047, 0.7042], ["O", 0.2722, 0.5193, 0.8129], ["O", 0.1716, 0.1426, 0.5782], ["O", 0.4136, 0.7109, 0.8748], ["O", 0.5966, 0.0777, 0.5547], ["O", 0.6248, 0.6358, 0.4622], ["O", 0.4664, 0.4926, 0.5065], ["O", 0.1779, 0.1059, 0.974], ["O", 0.1385, 0.8687, 0.7337], ["O", 0.2531, 0.2727, 0.786], ["O", 0.1035, 0.0988, 0.8846], ["Al", 0.214, 0.6633, 0.6869], ["O", 0.7908, 0.5269, 0.9454], ["Al", 0.821, 0.179, 0.6471], ["O", 0.1162, 0.6264, 0.4687], ["O", 0.5325, 0.2255, 0.7823], ["O", 0.8572, 0.8758, 0.454], ["O", 0.2608, 0.8582, 0.8155], ["O", 0.2983, 0.0853, 0.8466], ["O", 0.0688, 0.428, 0.6541], ["O", 0.3534, 0.0334, 0.6657], ["Al", 0.1873, 0.3676, 0.6823], ["O", 0.4267, 0.4491, 0.7505], ["O", 0.7801, 0.2622, 0.4994], ["O", 0.6443, 0.114, 0.9871], ["O", 0.8676, 0.8962, 0.7302], ["Al", 0.2628, 0.239, 0.848], ["O", 0.5523, 0.5237, 0.6765], ["O", 0.0352, 0.2894, 0.9363], ["O", 0.2766, 0.2586, 0.907], ["O", 0.6262, 0.6005, 0.5667], ["O", 0.393, 0.0317, 0.946], ["O", 0.984, 0.0029, 0.5], ["O", 0.6397, 0.9284, 0.9049], ["O", 0.0374, 0.9326, 0.8392], ["O", 0.6166, 0.1183, 0.4598], ["O", 0.6781, 0.5026, 0.7684], ["Ge", 0.5326, 0.8067, 0.6397], ["O", 0.0617, 0.6569, 0.7021], ["Al", 0.387, 0.4839, 0.8504], ["O", 0.6005, 0.6142, 0.9765], ["O", 0.998, 0.7377, 0.9453], ["Al", 0.8038, 0.2138, 0.8212], ["Al", 0.6654, 0.7512, 0.5559], ["Al", 0.7795, 0.6047, 0.8963], ["Al", 0.652, 0.5089, 0.8288], ["Al", 0.1058, 0.1334, 0.6304], ["O", 0.2764, 0.3165, 0.5456], ["O", 0.9573, 0.1431, 0.6302], ["Al", 0.0247, 0.5428, 0.7401], ["O", 0.0021, 0.7088, 0.8552], ["O", 0.7748, 0.2614, 0.7692], ["O", 0.9627, 0.756, 0.5239], ["O", 0.9103, 0.244, 0.8614], ["O", 0.794, 0.5372, 0.6426], ["O", 0.6831, 0.117, 0.8366], ["O", 0.1649, 0.6025, 0.5634], ["Al", 0.6494, 0.179, 0.7349], ["O", 0.6676, 0.3491, 0.8422], ["O", 0.396, 0.161, 0.5145], ["O", 0.1449, 0.2063, 0.481], ["O", 0.1998, 0.2144, 0.6662], ["O", 0.5014, 0.158, 0.7054], ["Al", 0.2372, 0.9412, 0.6896], ["O", 0.413, 0.4882, 0.9051], ["O", 0.3548, 0.3563, 0.6734], ["Al", 0.5051, 0.6186, 0.9151], ["O", 0.2798, 0.4166, 0.9732], ["Al", 0.6997, 0.0072, 0.5902], ["O", 0.8775, 0.9783, 0.8913], ["Al", 0.5671, 0.4709, 0.7288], ["Al", 0.9645, 0.0758, 0.8585], ["Al", 0.9422, 0.6059, 0.8175], ["O", 0.4273, 0.7248, 0.9511], ["Al", 0.6838, 0.4184, 0.655], ["O", 0.8189, 0.3308, 0.6545], ["Al", 0.778, 0.8964, 0.9238], ["O", 0.153, 0.8445, 0.5723], ["O", 0.5417, 0.3189, 0.5411], ["Al", 0.1607, 0.4065, 0.794], ["O", 0.4755, 0.9321, 0.4818], ["O", 0.7205, 0.8043, 0.507], ["Al", 0.4047, 0.3261, 0.5111], ["O", 0.2901, 0.5739, 0.6499], ["O", 0.1344, 0.3387, 0.8479], ["O", 0.812, 0.4587, 0.5554], ["O", 0.628, 0.584, 0.8846], ["O", 0.6574, 0.352, 0.7096]]}, "definitions": "The barrier for holes is the channel's valence edge less the insulator's, and that for electrons is the insulator's conduction edge less the channel's. By our own rule, the glass's valence edge passes over one filled level for every 20 anions, which in oxides usually puts it 0.2 to 0.7 eV under the highest, and with nitrogen can put it further. Its conduction edge passes over up to as many empty levels that are spread over fewer than ten atoms.", "run_times": ["r²SCAN and HSE06 on the channel's crystal in our DFT code (8 atoms): 227 s on 16 vCPUs (AMD EPYC).", "melt, quench and vibrations of the glass with PET-MAD, 6 runs (125 atoms): 2,701 to 3,593 s each on 4 vCPUs (AMD EPYC).", "r²SCAN relaxation of the glass in our DFT code, 6 runs (125 atoms): 142 to 636 s each on 16 vCPUs (AMD EPYC, Intel Xeon).", "levels of the glass in our DFT code, once with HSE06 and twice with dielectric-dependent PBE0, 6 runs (125 atoms): 190 to 408 s each on 16 vCPUs (AMD EPYC, Intel Xeon).", "melt and quench of the insulator on the channel with PET-MAD, 10 runs (252 atoms): 618 to 1,650 s each on 16 vCPUs (AMD EPYC, Intel Xeon).", "r²SCAN relaxation of the stack in our DFT code, 10 runs (252 atoms): 193 to 648 s each on 16 vCPUs (AMD EPYC, Intel Xeon)."]}